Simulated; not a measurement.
{"formula": "La2Pd8P", "space_group": "Amm2", "property": "orbital make-up of the electronic states", "method": {"name": "r²SCAN, with Löwdin's projections of the states", "program": "our DFT code", "known_error": "In our tests on 61 crystals, our DFT code and VASP agreed within 0.05 eV on a centre and 1 point on a share nine times in ten, but another choice of orbitals often changes a share by 10 to 60% of itself, and typically moves a centre by 0.1 eV, or by 0.3 for an early metal's d and 0.7 for a metal's p."}, "notes": ["Our DFT code projects the states on free atoms' orbitals, made orthogonal by Löwdin's method, and our own script averages over energy, so counts and shares are approximate.", "A shell's centre is the mean energy of the middle 80% of its filled states, over all its element's atoms, and its marks are the means around their 10% and 90% points. Its count includes its share of the bonds, so a formally empty shell has one too.", "Energies are from the Fermi level, and states are counted down to −12 eV, or −17 for La 5d and P 3p. A shell may have gaps between its marks, so its centre is a mean and needn't be a level. Weight in a distant band can pull a mark far out, and the centre too.", "Densities of states are of both spins, and are converged to about 5%, except beside narrow peaks and in dips. Those at the Fermi level are averaged over about 0.1 eV, so beside a steep edge they take in its tail.", "The rest of the states lies in shells that aren't named, such as most elements' outer s, or in no orbital, as between the atoms. Most metals' empty p shells aren't projected on, so their neighbours' counts and shares take in part of that weight.", "The d shell of La is wide enough to take in part of the neighbours' states, so its weight in the filled states and at the Fermi level can be too high.", "The f shell of La is empty in the free atom, so its count is mixed in from other states, and its weight in the filled states and at the Fermi level depends much on the projection."], "values": {"filled_shells": {"La 5d": {"electrons_per_atom": 1.9, "centre_eV": -2.88, "lower_mark_eV": -5.1, "upper_mark_eV": -0.7}, "La 4f": {"electrons_per_atom": 0.2, "centre_eV": -2.23, "lower_mark_eV": -4.3, "upper_mark_eV": -0.5}, "Pd 4d": {"electrons_per_atom": 9.3, "centre_eV": -3.02, "lower_mark_eV": -4.7, "upper_mark_eV": -1.3}, "P 3p": {"electrons_per_atom": 3.5, "centre_eV": -4.71, "lower_mark_eV": -6.4, "upper_mark_eV": -0.9}}, "states_at_the_fermi_level_per_eV_per_atom": 0.39, "mean_states_per_eV_per_atom_in_ranges_from_the_fermi_level": {"−1.5 to 0 eV": 0.75, "−0.3 to 0 eV": 0.43, "0 to 0.3 eV": 0.36, "0 to 1.5 eV": 0.44}, "shares_at_the_fermi_level_percent": {"Pd 4d": 51, "La 5d": 13, "P 3p": 11, "La 4f": 2, "the rest": 22}, "states_at_the_fermi_level_per_eV_per_atom_of_its_element": {"La 5d": 0.28, "La 4f": 0.045, "Pd 4d": 0.28, "P 3p": 0.49}}, "structure": {"cell": {"a": 4.346, "b": 17.496, "c": 5.351}, "sites": [["La", "4d", 0, 0.1262, 0], ["Pd", "2a", 0, 0, 0.4762], ["Pd", "2b", 0.5, 0, 0.8486], ["Pd", "4d", 0, 0.2013, 0.4998], ["Pd", "4e", 0.5, 0.1113, 0.4887], ["Pd", "4e", 0.5, 0.2451, 0.7623], ["P", "2b", 0.5, 0, 0.272]], "relaxed_in": "r²SCAN", "starting_structure": "a calculated one, made by putting other elements into a structure from the Materials Project or the Crystallography Open Database and relaxing it with the learned potential PET-OMat"}, "ground_state": {"method": "r²SCAN", "program": "our DFT code", "energy_above_hull_meV_per_atom": 0, "magnetic_order": "none"}, "notes_on_the_results": {"notes": ["Within 1.5 eV of the Fermi level the density of states, per eV and atom and averaged over about 0.1 eV, is highest (1.34) at the lower end of that range. Within 1.5 eV of the Fermi level it is lowest (0.33) at +0.80 eV."]}, "run_times": {"this_property": ["Our DFT code, r²SCAN single point with density of states (11 atoms, 392 k-points, 2,535-point k-mesh for the density of states): 90 s on 16 vCPUs (AMD EPYC)."]}}